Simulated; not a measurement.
{"formula": "Y4SiTeSe2", "space_group": "P2/m", "property": "electric field gradients and quadrupole couplings", "method": {"name": "r²SCAN+rVV10", "program": "dft", "known_error": "In our tests on 74 crystals, 83 quadrupole couplings of various elements lay typically 10% from the measured ones, and within 25% four times in five, though small ones can be far off."}, "notes": ["The gradients are for atoms at rest. Vzz is the tensor's principal value of largest size. A site's number counts its element's sites in the structure's order.", "Spin–orbit coupling is left out, which can move the gradients at and beside Te. In our tests it moved some heavy elements' by next to nothing, and Bi's in Bi₂Se₃ by over half."], "caution": "Some of these results are doubtful; see the notes after them.", "values": {"sites": {"Y1": {"Vzz_1e21_V_per_m2": -2.53, "asymmetry": 0.08}, "Y2": {"Vzz_1e21_V_per_m2": 2.83, "asymmetry": 0.43}, "Si": {"Vzz_1e21_V_per_m2": 0.22, "asymmetry": 0.46}, "Te": {"Vzz_1e21_V_per_m2": 3.0, "asymmetry": 0.66}, "Se1": {"Vzz_1e21_V_per_m2": -2.14, "asymmetry": 0.13, "Vzz_axis": "at 62° to its shortest bond (to Y)"}, "Se2": {"Vzz_1e21_V_per_m2": 2.76, "asymmetry": 0.86, "Vzz_axis": "at 70° to its shortest bond (to Y)"}}}, "structure": {"cell": {"a": 7.148, "b": 4.139, "c": 7.299, "beta": 109.27}, "sites": [["Y", "2m", 0.2559, 0, 0.7759], ["Y", "2n", 0.2421, 0.5, 0.2295], ["Si", "1a", 0, 0, 0], ["Te", "1f", 0, 0.5, 0.5], ["Se", "1e", 0.5, 0.5, 0], ["Se", "1g", 0.5, 0, 0.5]], "relaxed_in": "r²SCAN+rVV10", "starting_structure": "a calculated one from the Alexandria database"}, "ground_state": {"method": "r²SCAN+rVV10", "program": "dft", "energy_above_hull_meV_per_atom": 33, "magnetic_order": "none"}, "notes_on_the_results": {"notes": ["By Löwdin's projections, Se1's p orbital along the axis of Vzz holds 1.55 electrons, and the two across it 1.55 each on average; Se2's p orbital along the axis of Vzz holds 1.58 electrons, and the two across it 1.60 each on average. These counts move charge from anions to cations, so they compare only between sites with like neighbours, and to about 0.03 electron. In our tests an imbalance of under 0.2 electron followed the gradient poorly.", "At Y1, Y2, Si and Te, a coarser mesh of k-points may change the gradient by up to a quarter, or by 0.04 × 10²¹ V/m² where it is small.", "Where the asymmetry is near 1, Vzz's sign and axis say little."]}, "run_times": {"this_property": ["r²SCAN+rVV10 single point with electric field gradients, 2 runs (8 atoms): 22 s (972 k-points) and 33 s (1,936 k-points) on 16 vCPUs (AMD EPYC).", "r²SCAN+rVV10 single point (8 atoms, 420 k-points): 22 s on 16 vCPUs (AMD EPYC).", "Together these used 21 vCPU-minutes."]}}